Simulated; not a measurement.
{"formula": "MgPd2PtO6", "space_group": "Cmmm", "property": "point defect", "of": {"defect": "interstitial H"}, "method": {"name": "r²SCAN supercell at one k-point, searched from several starting structures in PBEsol, corrected for its size, and set against HSE06's band edges", "program": "VASP 6.6.1, with our DFT code for the band edges and the permittivity, and pydefect 0.10.1 for the correction", "known_error": "Hydrogen's levels were 0.07 eV from measured ones on average in eight semiconductors; formation energies were 0.5 eV off for Schottky and Frenkel pairs, nearly all in halides, and a like calculation of neutral oxygen vacancies was 0.8 eV off; those tests had no host whose gap r²SCAN closes."}, "notes": ["Charges from +1 to −1 were calculated, in a supercell of 80 atoms whose images lie 9.5 Å apart. There, at one mean-value k-point, away from Γ, VASP relaxed 13 defect structures with PBEsol, and then, with r²SCAN, the best at each charge that the defect held. A relaxation stops, often at its first step in the second functional, once it is predicted to gain under 4 meV more in the first or 8 meV in the second, and that gain is counted. One that runs out of steps may have up to 50 meV left. The size correction (after Kumagai and Oba) uses a static permittivity of 18 to 28 by axis, from our DFT code's perturbation theory with r²SCAN. That functional gives this crystal a direct gap of only 0.07 eV, so the permittivity is a rough one, from a coarse k-mesh that avoids the points of high symmetry.", "This method can miss carriers that trap themselves on low-spin Co in its oxides, so it may miss one on Pd and Pt here, and a shallow level may in truth be deep.", "Steam and hydrogen's other gaseous compounds are counted only as solids at 0 K, so in a crystal that hydrogen reduces easily the true formation energy is higher.", "Only its likeliest places were calculated, so a lower one may have been missed. Only the nearest neighbours are listed, so longer bonds may be left out."], "caution": "Some of these results are doubtful; see the notes after them.", "structure": {"cell": {"a": 7.094, "b": 9.887, "c": 3.153}, "sites": [["Mg", "2a", 0, 0, 0], ["Pd", "4f", 0.25, 0.25, 0.5], ["Pt", "2b", 0.5, 0, 0], ["O", "4j", 0, 0.149, 0.5], ["O", "8p", 0.2101, 0.3737, 0]], "relaxed_in": "r²SCAN", "starting_structure": "a calculated one from the Open Quantum Materials Database"}, "values": {"host_band_gap_eV": 0.49, "stable_charges": [1, 0], "transition_levels": [{"charges": "+1/0", "above_valence_band_eV": 0.47, "below_conduction_band_eV": 0.02, "kind": "shallow donor"}], "formation_energy_with_fermi_level_at_valence_band_top_eV": {"+1": 0.95, "0": 1.41}, "formation_energy_with_fermi_level_in_mid_gap_eV": 1.19, "growth_for_these_energies": {"chemical_potentials_from_elements_at_0_K_eV": {"H": -1.45}, "in_equilibrium_with": ["the phases into which the crystal would decompose, in its place", "solid MgPd₃O₆ (structure by analogy)", "solid MgPdPt₂O₆ from OQMD", "solid PdO from the Materials Project", "solid Mg₆PdO₈ (structure by analogy)", "solid MgPtO₂(OH)₂ from our own calculations"]}}, "ground_state": {"method": "r²SCAN", "program": "our DFT code", "energy_above_hull_meV_per_atom": 39, "magnetic_order": "none"}, "notes_on_the_results": {"notes": ["Aligned by the mean electrostatic potential, HSE06's valence-band top lies 0.32 eV below r²SCAN's, and its conduction-band bottom 0.16 eV above r²SCAN's, whose gap is 0.01 eV with the supercell's settings. Since its bands meet or nearly do, r²SCAN's edges needn't be the same states as HSE06's, so whatever rests on them is rough. Spin–orbit coupling is left out, and may narrow that gap by up to a few tenths of an eV. Unless it is said below, a deep level stays put while those edges move, so its depth changes by that edge's shift.", "The level (+1/0) is shallow: no deeper state of its electron was found by a search that began in PBEsol, and a hydrogen-like model with a calculated band mass of 0.76 free-electron masses binds it by roughly 0.023 eV.", "At a charge of +1, it has 1 O at 1.02 Å.", "By these energies the crystal can't form from O₂ at 1000 K and 1 bar (−1.10 eV for O), so, of the growths that its competing phases allow, the one that needs the least of that gas is taken, whether or not it is the best. These energies put the crystal 39 meV per atom above its competing phases of other formulas, so it is taken as level with them, which narrows the chemical potentials' range or fixes them. From H₂ gas at 1000 K and 1 bar, whatever else that would form, H⁺ costs 0.21 eV with the Fermi level at the valence-band top.", "With the Fermi level at the valence-band top, the formation energy is 4.92 eV at a charge of −1. By these runs that charge is never stable, and in a larger cell the defect may not keep it.", "The remaining notes are on the crystal's structure and ground state.", "In r²SCAN, a gap as narrow as this crystal's is often half the real one, or less.", "Spin–orbit coupling takes the ground state's density of states at the Fermi level from 0.00 to 0.06 per eV per atom."]}, "run_times": {"this_property": ["Our DFT code, r²SCAN single point, 2 runs (10 atoms): 8 s (105 k-points) and 12 s (360 k-points) on 4 vCPUs (AMD EPYC).", "Our DFT code, HSE06 single point with band energies, 2 runs (10 atoms, 150 k-points, bands at 4 k-points): 76 to 77 s each on 16 vCPUs (AMD EPYC).", "Our DFT code, HSE06 single point (10 atoms, 150 k-points): 38 s on 16 vCPUs (AMD EPYC).", "Our DFT code, r²SCAN single point with band energies (10 atoms, 189 k-points, bands at 4 k-points): 9 s on 4 vCPUs (AMD EPYC).", "Our DFT code, r²SCAN DFPT permittivity and Born charges with their ground state (10 atoms, 105 k-points): 1.7 min on 16 vCPUs (AMD EPYC).", "Our DFT code, r²SCAN DFPT Γ-point phonons with their ground state (10 atoms, 105 k-points): 9.4 min on 16 vCPUs (AMD EPYC).", "pydefect, finite-size charge corrections, 13 runs: 2 s each on 4 vCPUs (Intel Xeon), summing to 26 s.", "Its runs, timed or not, include those on the perfect crystal, and any on an element, but not those behind its hull of competing phases."]}}